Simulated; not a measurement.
{"what": "The least recoil energy that knocks SiF off a surface, as in sputtering and in the ion step of plasma atomic layer etching", "surface": "Si(100)-(2×1), with one H on each dimer atom, then modified (H replaced by F: 4 in the cell, or 3.4 per nm²)", "kick": "It's given to the group SiF, led by its Si, along the outward normal. All its atoms get the same velocity, whereas a real collision usually hits one. Of a recoil of the Si alone, only 60% would be the motion of the group as a whole, so its threshold could be quite different.", "series": "Other records change the material, its ending, the modifier, its coverage, the kicked atoms or the angle.", "method": "Born–Oppenheimer molecular dynamics in plane-wave PAW DFT, with r²SCAN in VASP, a cutoff of 400 eV and no dipole correction. It has a shifted 2×2 mesh, Gaussian smearing of 0.08 eV, whose free energy it follows, and the PAW files F, H and Si.", "search": "The kicked atoms are given one common velocity, and the rest start still, at 0 K. Velocity Verlet moves them on VASP's forces, with no thermostat and a time step that keeps each move under about 0.1 Å. As bonds stretch, the electrons are solved again from spin-polarised starts, and a lower state is taken. A trial near the threshold then goes back to about where that state became the lower. The energy that it still gains is added to the outward motion of the kicked atoms and their ligands. A trial ends once the leading atom has turned back, or has come clear, with whatever it carries, by 2.5 Å more than the covalent radii's sum and at least 4 Å, or by 0.8 Å less once it's over the whole slab and pulled by under 0.2 eV/Å. One that does neither in 1.6 ps or 700 steps, or that nears the slab's next image, counts as not leaving. One that is clear counts as leaving if it has energy to spare. That is its kinetic energy along the normal, less the binding that remains and the numerical drift of the total energy, of which a hot molecule, or one with atoms that weren't kicked, is charged only its rise's share. The binding comes from the slab and the fragment calculated apart, each neutral and as it stands. Kicks are tried until one that takes it off and one that doesn't lie within 6%. That assumes that a stronger kick never does less, which can fail where the atom runs into others or can take them with it. Where that seemed likely, a weaker kick was tried too.", "limits": "This is one site and one direction, and counts only the first flight. What leaves is taken to be neutral, and the electrons stay in their lowest state that was found. Their total spin is free to change, which a real flight may be too quick for, and would then cost more. There are no vibrations, which would spread the threshold, and no spin–orbit coupling, which would lower it for a heavy open-shell atom. It isn't the ion energy at which sputtering begins, since an ion passes on only part of its energy, and that has to be turned outwards.", "check_against_measurements": "Three thresholds in r²SCAN were checked against electron-beam damage. A threshold's largest part is the energy to free an atom, which was checked by 24 elements' cohesive energies, without zero-point or spin–orbit terms. In r²SCAN those are a mean of 0.36 eV (6%) off, and the differences between elements 0.51 eV (25%), of which 94% have the right sign. The three thresholds meet the marks that were set beforehand, but those differences miss theirs, of 20%, so a comparison between elemental solids is rough. Si's own cohesive energy is 4.67 eV, 0.2% over its sublimation enthalpy at 298 K (CODATA, 1989). Its bonds to other elements weren't checked.", "slab": "F₄H₂₀Si₅₆, over 118 Å². The slab was cut from the bulk crystal, with 7 atomic layers and an H-capped back. The lowest 2 layers and their H are held. Of the surface before its modification: This is the flat monohydride, whereas a wafer that was last cleaned in HF is rougher and richer in H. The modified layer is the lowest, in r²SCAN+rVV10 in our DFT code, of those that learned potentials proposed after 6,534 trial structures. A plasma leaves a layer that is less ordered, and often thicker. Its lattice is r²SCAN+rVV10's, from our DFT code. Its free atoms were relaxed in r²SCAN in VASP, to a largest force of 0.02 eV/Å.", "threshold_in_r²SCAN": {"eV": 8.46, "between_eV": [8.236, 8.689], "found": "as the middle of those two kicks, to within 2.7%", "the_Si_leaves_just_above_it_as": "SiF", "ratio_to_the_frozen_removal_energy": 1.32, "note": "After a kick of 8.236 eV, SiF turns back, with any bonds to the slab stretched far or broken. It then still has 0.9 eV of sideways motion, and wasn't followed further, so it might bounce off, and a kick under this threshold remove it in the end."}, "the_kicked_atoms": {"about": "In r²SCAN, before the kick. Bonds are judged by distance, up to 1.25 times the covalent radii's sum, but none is counted between a compound's cations, and only one for an H on a non-metal. Bader's charges scatter by about 0.1 e between like atoms, and divide a bond between the host's own atoms unreliably.", "kicked_mass_Da": 47.1, "depth_of_the_Si_under_the_highest_atom_Å": 1.51, "bonds_to_the_rest_Å": {"Si–Si": [2.35, 2.35, 2.41]}, "bonds_within_the_group_Å": {"Si–F": [1.62]}, "Bader_charges_e": {"the_kicked_Si": 0.78, "the_whole_group": -0.08, "mean_of_the_atoms_that_hold_it": {"Si": 0.2}}, "the_slab's_gap_on_these_k_points_eV": 1.56}, "frozen_removal_energy": {"about": "The energy to take the kicked atoms far away with every atom frozen, theirs and the slab's, as single points on the r²SCAN structure. The slab and the free atoms are each neutral, and each the lowest that a few starting spins led to. The other methods start from r²SCAN's electronic states, and only rVV10 has long-range dispersion. Nothing relaxes, so it's more than a desorption energy.", "eV": {"r²SCAN": 6.4, "r²SCAN+rVV10": 6.57, "PBEsol": 6.39, "RPBE": 5.68, "HSE06": 6.46}, "the_methods": "agree that it costs energy", "spread_eV": 0.88, "spread_%_of_r²SCAN's": 13.8, "moments_in_r²SCAN_μB": {"free SiF": 1, "the slab that is left": 1.0}}, "trials_in_r²SCAN": [{"kick_eV": 8.236, "outcome": "the Si turned back, while still moving fast sideways", "after_fs": 252, "steps_calculated": 176, "highest_rise_of_the_group's_centre_Å": 4.08, "gained_by_changes_of_spin_state_eV": 0.04, "drift_of_the_total_energy_%_of_the_kick": 1.3}, {"kick_eV": 8.689, "outcome": "SiF leaves", "after_fs": 162, "steps_calculated": 115, "highest_rise_of_the_group's_centre_Å": 4.53, "drift_of_the_total_energy_%_of_the_kick": 0.9}, {"kick_eV": 9.254, "outcome": "SiF leaves", "after_fs": 126, "steps_calculated": 109, "highest_rise_of_the_group's_centre_Å": 4.43, "drift_of_the_total_energy_%_of_the_kick": 1.4}], "tests_of_the_method": {"The frozen removal energy in r²SCAN on a Γ-centred 3×3 mesh": {"eV": 6.39, "difference_eV": 0.0, "difference_%": 0.0}}, "structure": {"about": "In Å, with atoms counted from 0.", "cell": [[10.872, 0.0, 0.0], [0.0, 10.872, 0.0], [0.0, 0.0, 24.4]], "symbols": ["Si", "Si", "Si", "Si", "Si", "Si", "Si", "Si", "Si", "Si", "Si", "Si", "Si", "Si", "Si", "Si", "H", "H", "H", "H", "H", "H", "H", "H", "H", "H", "H", "H", "H", "H", "H", "H", "Si", "Si", "Si", "Si", "Si", "Si", "Si", "Si", "Si", "Si", "Si", "Si", "Si", "Si", "Si", "Si", "Si", "Si", "Si", "Si", "H", "F", "H", "F", "Si", "Si", "Si", "Si", "Si", "Si", "Si", "Si", "Si", "Si", "Si", "Si", "Si", "Si", "Si", "Si", "Si", "Si", "Si", "Si", "F", "H", "F", "H"], "positions": [[5.436, 5.436, 2.928], [8.154, 8.154, 2.928], [5.436, 0.0, 2.928], [8.154, 2.718, 2.928], [0.0, 5.436, 2.928], [2.718, 8.154, 2.928], [0.0, 0.0, 2.928], [2.718, 2.718, 2.928], [9.513, 6.795, 4.287], [1.359, 9.513, 4.287], [9.513, 1.359, 4.287], [1.359, 4.077, 4.287], [4.077, 6.795, 4.287], [6.795, 9.513, 4.287], [4.077, 1.359, 4.287], [6.795, 4.077, 4.287], [4.63, 4.63, 2.006], [6.242, 6.242, 2.006], [7.348, 7.348, 2.006], [8.959, 8.959, 2.006], [4.632, 10.068, 2.0], [6.239, 0.804, 2.0], [7.35, 1.914, 2.0], [8.957, 3.522, 2.0], [0.804, 6.239, 2.0], [10.068, 4.632, 2.0], [3.522, 8.957, 2.0], [1.914, 7.35, 2.0], [0.806, 0.806, 2.006], [10.066, 10.066, 2.006], [1.912, 1.912, 2.006], [3.524, 3.524, 2.006], [8.172, 5.417, 5.643], [0.024, 8.129, 5.643], [8.135, 0.019, 5.643], [10.847, 2.743, 5.643], [1.363, 6.791, 7.078], [4.073, 9.516, 7.078], [1.355, 1.363, 6.922], [4.081, 4.074, 6.922], [0.0, 5.436, 8.475], [2.718, 8.154, 8.475], [0.0, 0.001, 8.242], [2.718, 2.719, 8.241], [4.151, 6.732, 9.726], [6.858, 9.44, 9.726], [4.013, 1.433, 9.725], [6.721, 4.14, 9.726], [3.232, 4.923, 10.919], [5.934, 7.655, 10.953], [2.204, 0.514, 10.919], [4.937, 3.217, 10.953], [5.299, 2.854, 12.35], [2.82, 5.334, 12.429], [5.572, 8.017, 12.35], [2.617, 0.103, 12.428], [13.608, -0.019, 5.643], [5.46, 2.693, 5.643], [13.571, -5.417, 5.643], [16.283, -2.693, 5.643], [6.798, 1.356, 7.078], [9.509, 4.081, 7.078], [6.791, -4.073, 6.922], [9.517, -1.362, 6.922], [5.436, 0.0, 8.475], [8.154, 2.718, 8.475], [5.436, -5.435, 8.242], [8.154, -2.717, 8.241], [9.587, 1.296, 9.726], [12.294, 4.004, 9.726], [9.449, -4.003, 9.725], [12.156, -1.295, 9.726], [8.668, -0.513, 10.919], [11.37, 2.219, 10.953], [7.64, -4.922, 10.919], [10.373, -2.219, 10.953], [8.053, -5.333, 12.428], [11.008, 2.581, 12.35], [8.256, -0.102, 12.429], [10.735, -2.582, 12.35]], "held_atoms": [0, 1, 2, 3, 4, 5, 6, 7, 8, 9, 10, 11, 12, 13, 14, 15, 16, 17, 18, 19, 20, 21, 22, 23, 24, 25, 26, 27, 28, 29, 30, 31], "kicked_atoms": [48, 53], "direction_of_the_kick": [0, 0, 1], "moves_of_over_0.2_Å_by_the_end_of_the_trial_at_8.689_eV": {"Si 43": [0.13, 0.09, 0.17], "Si 44": [-0.4, -0.26, -0.09], "Si 45": [-0.14, -0.08, 0.15], "Si 46": [0.11, -0.01, 0.29], "Si 47": [0.01, -0.11, 0.29], "Si 48": [0.45, -0.43, 4.71], "Si 49": [-0.33, -0.2, 0.02], "Si 51": [0.33, -0.33, 0.51], "H 52": [0.79, -0.79, 0.05], "F 53": [1.68, -1.74, 4.27], "H 54": [-0.27, -0.11, 0.01], "Si 66": [-0.09, -0.12, 0.17], "Si 68": [0.08, 0.13, 0.16], "Si 69": [0.26, 0.4, -0.09], "Si 73": [0.2, 0.33, 0.03], "H 77": [0.1, 0.26, 0.02]}}, "run_times": ["r²SCAN relaxation in VASP (80 atoms): 399 s on 32 vCPUs (AMD EPYC).", "single point in VASP (r²SCAN), 7 runs (78 to 80 atoms): 94 to 534 s each on 32 vCPUs (AMD EPYC, Intel Xeon).", "single points of a free atom or molecule in VASP, in several spin states (r²SCAN), 4 runs (2 atoms): 39 to 62 s each on 16 vCPUs (AMD EPYC, Intel Xeon).", "a leg of a r²SCAN trajectory in VASP, 12 runs (80 atoms): 1,129 to 4,651 s each on 32 vCPUs (AMD EPYC, Intel Xeon).", "single points in VASP (r²SCAN, r²SCAN+rVV10, PBEsol, RPBE), 2 runs (78 to 80 atoms): 155 to 460 s each on 32 vCPUs (Intel Xeon).", "single points of a free atom or molecule in VASP, in several spin states (r²SCAN, r²SCAN+rVV10, PBEsol, RPBE) (2 atoms): 68 s on 16 vCPUs (AMD EPYC).", "r²SCAN single point in VASP, with Bader's charges by critic2 (80 atoms): 101 s on 32 vCPUs (AMD EPYC).", "single points in VASP (r²SCAN, HSE06), 2 runs (78 to 80 atoms): 684 to 1,045 s each on 32 vCPUs (AMD EPYC).", "single points of a free atom or molecule in VASP, in several spin states (r²SCAN, HSE06) (2 atoms): 87 s on 16 vCPUs (AMD EPYC)."]}